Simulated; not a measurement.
{"film": "organosilicate glass (SiCOH) with two methyl groups to three Si", "gas": "He", "method": "Plane-wave PAW DFT in VASP 6.6.1, at Γ, in fixed periodic cells with one neutral molecule or atom of the gas. The learned potential PET-MAD-S 1.6, with D3, proposed the sites and paths, and chose the optimiser's steps. Any structure here was then relaxed on r²SCAN+rVV10's own forces, with a cutoff of 400 eV and VASP's standard PAW datasets for most non-metals. Those settings also gave the vibrations, and leave multiple bonds such as N₂'s about 1% too long. Energies are single points at those structures, with more accurate datasets and a cutoff of 600 eV, in r²SCAN+rVV10, rev-vdW-DF2, PBE0-D3(BJ) and r²SCAN. The last lacks long-range dispersion, and any of them may prefer another site or path than the first's. Spin is assumed to be absent. Energies have no zero-point or thermal term, unless they say so.", "cells": "The film is modelled by 5 periodic cells, with no surface, which were chosen from 12 for a low energy and a wide gap. Each was built from chosen groups, with no dangling bond, by Wooten, Winer and Weaire's bond switching on our own rough springs, at a chosen 1.45 g/cm³, so its chemistry is assumed, and a deposited film has more defects. The learned potential PET-MAD-S 1.6 then relaxed each, with or without a brief anneal, and kept whichever of 50 or more local disturbances lowered it, and r²SCAN+rVV10 relaxed it to zero stress. This case tried 5 of them, with their atoms relaxed again in VASP.", "check_against_measurements": "This case has no verdict of its own. r²SCAN+rVV10's medians, with zero-point energy, were compared with measurements by marks that were set beforehand. For He, Ne, H₂, O₂, Ar and N₂ in plain, melt-quenched amorphous SiO₂ they're 0.07 eV from silica glass's heats of solution on average, and five bind too strongly. That passes the mark of 0.1 eV, but is 64% of their mean size, so it shows little more than that they're small. SiO₂ of ordinary density that was built by bond switching does the same.", "known_errors": "These are in r²SCAN+rVV10, with percentages of the values' mean size. A case's cells scatter by 0.12 eV (33%) on average, as a standard deviation, so a median of five is itself rough. In cells of 22 films, nearly all of light elements, eight k-points, relaxing at the final settings, or single points in a second code (our DFT code) each moved the value by at most 0.006 eV (under 2%) on average, as did eight copies of the cell with one molecule, in the learned potential. A harder search from another seed found a site more than 0.05 eV lower in 1 of 30 cells, by 0.38 eV (57% of that one).", "film_alone": {"atoms_in_a_cell": {"Si": 27, "C": 18, "O": 45, "H": 54}, "density_g_per_cm3": 1.61, "median_gap_at_Γ_eV": {"r²SCAN+rVV10": 6.12, "rev-vdW-DF2": 5.34, "PBE0-D3(BJ)": 7.88, "r²SCAN": 6.26}}, "definitions": "A cell's energy of solution is that of moving one molecule or atom from the vacuum to the lowest site found in that cell, and is negative where it binds. The gas has to stay whole, with no new covalent bond, though it may bind to a metal's ion, and H₂O, NH₃, HF and H₂ to any cation. The potential relaxed it from dozens of starts in each cell, and r²SCAN+rVV10 from the lowest few of those. A real film also has rare sites that cells so small lack, which could hold the first of a gas more tightly. The gas's vibrations are harmonic, with the film held. One whose force constant is negative or under 0.05 eV/Å² is listed as soft, and is raised to that wherever it's used. The film's strain energy is that of its atoms as they stand, with the gas taken away, minus the relaxed film's. Two of the film's atoms count as bonded up to 0.33 Å beyond their covalent radii's sum, but not a metal to a metal, Si or Ge, nor two cations that only share an edge. A bond is listed as broken or made only if their distance also changes by more than 0.5 Å.", "cells_with_a_value": 5, "median_energy_of_solution_eV": {"r²SCAN+rVV10": -0.04, "rev-vdW-DF2": -0.05, "PBE0-D3(BJ)": -0.05, "r²SCAN": 0.0}, "methods_with_dispersion_agree": {"on_the_sign": true, "spread_eV": 0.01}, "r²SCAN+rVV10's_median_with_the_gas's_zero-point_energy_eV": -0.02, "by_cell": {"cell 1": {"energy_above_the_free_gas_eV": {"r²SCAN+rVV10": -0.03, "rev-vdW-DF2": -0.04, "PBE0-D3(BJ)": -0.04, "r²SCAN": 0.01}, "r²SCAN+rVV10": {"zero-point_energy_above_the_free_gas's_eV": 0.02, "gas's_wavenumbers_per_cm": [60, 100, 140], "nearest_contacts_Å": "He···H 2.47, He···H 2.92, He···O 2.97, He···O 3.03, He···O 3.05, He···O 3.16", "gas's_Bader_charge": -0.01, "from_its_centre_to_the_untouched_film's_nearest_atom_Å": 2.35, "film's_largest_move_Å": "H 0.12", "film's_strain_energy_eV": 0.0, "film's_bonds_changed": "none", "film's_atoms_within_4_Å_of_that_centre": "H 1.00 -2.03 -0.97; H -0.79 -0.61 2.74; O 0.64 2.64 1.20; O -2.04 1.84 -1.29; O -2.83 0.66 0.92; O 2.82 1.30 0.59; O 2.60 0.48 -1.90; O -0.90 -0.98 -2.97; H 2.24 -1.04 2.15; Si -3.11 0.81 -0.66; C 2.01 -2.26 -1.32; O -2.99 -0.62 -1.39; H -1.76 -1.96 2.13; C -1.76 -1.11 2.83; H -1.58 -3.07 -0.66; H 2.68 -2.26 -0.45; Si 2.15 2.29 1.66; Si -2.31 -1.62 -2.48; Si 2.57 -1.00 -2.55; Si 3.38 1.48 -0.92; Si -3.06 0.12 2.44; Si -0.50 3.78 1.21"}}, "cell 2": {"energy_above_the_free_gas_eV": {"r²SCAN+rVV10": -0.04, "rev-vdW-DF2": -0.06, "PBE0-D3(BJ)": -0.05, "r²SCAN": -0.01}, "r²SCAN+rVV10": {"zero-point_energy_above_the_free_gas's_eV": 0.01, "gas's_wavenumbers_per_cm": ["soft", "soft", 70], "nearest_contacts_Å": "He···H 3.01, He···H 3.02, He···O 3.22, He···O 3.25, He···O 3.37, He···O 3.37", "gas's_Bader_charge": -0.01, "from_its_centre_to_the_untouched_film's_nearest_atom_Å": 3.0, "film's_largest_move_Å": "H 0.02", "film's_strain_energy_eV": 0.0, "film's_bonds_changed": "none", "film's_atoms_within_4_Å_of_that_centre": "H -2.03 -1.72 -1.41; H -0.45 -2.23 -1.98; O 2.89 -1.09 0.91; O -0.08 0.12 3.25; O -2.74 1.91 0.44; O -0.80 0.48 -3.24; H 0.92 3.06 1.16; C -1.49 -2.08 -2.28; O 1.59 1.45 -2.73; O 1.14 -2.09 2.65; O 1.52 -3.27 0.32; Si 2.23 -2.43 1.52; O 3.46 0.20 -1.33; O -1.31 2.32 2.65; H 1.61 -1.67 -2.98; Si 0.20 1.71 -3.50"}}, "cell 3": {"energy_above_the_free_gas_eV": {"r²SCAN+rVV10": -0.04, "rev-vdW-DF2": -0.05, "PBE0-D3(BJ)": -0.05, "r²SCAN": 0.0}, "r²SCAN+rVV10": {"zero-point_energy_above_the_free_gas's_eV": 0.02, "gas's_wavenumbers_per_cm": [60, 80, 110], "nearest_contacts_Å": "He···O 2.98, He···H 3.03, He···O 3.16, He···O 3.17, He···O 3.17, He···O 3.19", "gas's_Bader_charge": -0.01, "from_its_centre_to_the_untouched_film's_nearest_atom_Å": 2.96, "film's_largest_move_Å": "O 0.02", "film's_strain_energy_eV": 0.0, "film's_bonds_changed": "none", "film's_atoms_within_4_Å_of_that_centre": "O 2.63 -1.30 0.51; H -2.96 0.22 -0.60; O -1.75 2.47 0.89; O -1.24 0.72 -2.82; O 1.81 2.52 -0.64; O 0.75 2.54 1.77; H -0.62 -2.24 2.26; H -1.97 -1.10 2.42; H -0.25 -2.20 -2.49; Si 2.13 2.52 0.94; O 2.96 1.20 1.35; O 2.37 0.70 -2.51; O 1.33 -3.24 -0.82; Si 2.73 -2.48 -0.60; C -1.65 -2.13 2.64; Si 2.01 2.27 -2.23; Si -2.67 2.64 -0.43; Si -0.72 3.21 1.88; Si 3.73 -0.09 0.73; C -3.62 1.09 -0.65; O -1.70 3.02 -1.68; Si -0.98 2.31 -2.95; O 0.60 2.62 -2.95"}}, "cell 4": {"energy_above_the_free_gas_eV": {"r²SCAN+rVV10": -0.02, "rev-vdW-DF2": -0.04, "PBE0-D3(BJ)": -0.04, "r²SCAN": 0.0}, "r²SCAN+rVV10": {"zero-point_energy_above_the_free_gas's_eV": 0.01, "gas's_wavenumbers_per_cm": [60, 70, 90], "nearest_contacts_Å": "He···H 2.78, He···H 2.80, He···H 2.87, He···H 2.87, He···H 2.93, He···H 3.03", "gas's_Bader_charge": -0.01, "from_its_centre_to_the_untouched_film's_nearest_atom_Å": 2.76, "film's_largest_move_Å": "H 0.03", "film's_strain_energy_eV": 0.0, "film's_bonds_changed": "none", "film's_atoms_within_4_Å_of_that_centre": "H 2.58 -0.57 -0.86; H -2.71 0.54 -0.44; H 0.15 2.39 -1.58; H 0.95 -0.07 2.71; H 0.02 -2.80 0.88; H -2.76 -1.22 -0.28; O 0.68 -2.26 -2.06; H 1.90 2.12 -1.65; C -3.34 -0.34 -0.58; C 1.03 2.49 -2.21; O 0.64 -0.03 -3.44; H -1.53 0.80 3.15; H -2.58 1.71 2.06; C 0.21 -3.71 0.30; Si -0.27 -3.43 -1.45; C 3.64 -0.34 -0.95; C 1.00 -0.72 3.59; O -1.83 -2.96 -1.58; H 1.02 -1.76 3.24; H 3.84 0.61 -0.43; H -3.57 -0.43 -1.64; Si 1.06 -1.58 -3.47"}}, "cell 5": {"energy_above_the_free_gas_eV": {"r²SCAN+rVV10": -0.04, "rev-vdW-DF2": -0.06, "PBE0-D3(BJ)": -0.05, "r²SCAN": -0.01}, "r²SCAN+rVV10": {"zero-point_energy_above_the_free_gas's_eV": 0.01, "gas's_wavenumbers_per_cm": ["soft", "soft", 70], "nearest_contacts_Å": "He···H 2.83, He···H 2.91, He···H 2.99, He···H 3.12, He···H 3.14, He···O 3.24", "gas's_Bader_charge": -0.01, "from_its_centre_to_the_untouched_film's_nearest_atom_Å": 2.83, "film's_largest_move_Å": "H 0.03", "film's_strain_energy_eV": 0.0, "film's_bonds_changed": "none", "film's_atoms_within_4_Å_of_that_centre": "H -2.13 1.56 -1.03; H 1.27 -2.30 -1.25; H 1.25 2.65 0.59; H -1.39 -1.34 -2.45; H -0.47 3.06 0.53; O -1.67 -1.99 1.93; H 0.08 2.87 -1.70; O -3.14 0.00 1.17; H -0.12 1.62 -2.95; O 2.69 -1.55 1.44; O 2.73 1.40 -1.55; C 0.49 3.37 0.93; O 1.89 0.50 2.94; O 0.64 -3.13 1.68; O 3.46 0.93 0.93; C 1.93 -3.08 -0.85; C 0.40 2.55 -2.69; Si 2.08 -2.97 0.97; C -3.08 2.04 -0.79; Si 3.15 -0.15 2.12; H 0.44 3.27 2.02; Si -3.16 -1.39 1.99"}}}, "run_times": ["r²SCAN+rVV10 relaxation and vibrations of the free gas, in VASP (1 atoms): 45 s on 16 vCPUs (AMD EPYC).", "single points in r²SCAN+rVV10, then rev-vdW-DF2, then r²SCAN, then PBE0-D3(BJ), in VASP, 16 runs (1 to 145 atoms): 185 to 2,418 s each on 16 vCPUs (AMD EPYC, Intel Xeon).", "r²SCAN+rVV10 relaxation of the film alone, in VASP, 6 runs (144 atoms): 234 to 793 s each on 16 vCPUs (AMD EPYC, Intel Xeon).", "the search for sites and paths with the learned potential PET-MAD-S 1.6, 5 runs (145 atoms): 1,296 to 2,531 s each on 16 vCPUs (AMD EPYC).", "r²SCAN+rVV10 relaxation of the gas at a site, in VASP, 20 runs (145 atoms): 144 to 652 s each on 16 vCPUs (AMD EPYC, Intel Xeon).", "r²SCAN+rVV10 search for the saddle at a top, in VASP, 52 runs (145 atoms): 296 to 2,036 s each on 16 vCPUs (AMD EPYC, Intel Xeon).", "r²SCAN+rVV10 second search for a saddle, with the electrons converged to 1e-7 eV, in VASP (145 atoms): 720 s on 16 vCPUs (AMD EPYC).", "r²SCAN+rVV10 relaxations from both sides of the highest top, in VASP, 5 runs (145 atoms): 899 to 1,882 s each on 16 vCPUs (AMD EPYC, Intel Xeon).", "single points in r²SCAN+rVV10, in VASP, 10 runs (144 atoms): 325 to 438 s each on 16 vCPUs (AMD EPYC, Intel Xeon).", "r²SCAN+rVV10 vibrations of the gas in the held film, in VASP, 10 runs (145 atoms): 320 to 554 s each on 16 vCPUs (AMD EPYC)."]}